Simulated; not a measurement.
{"formula": "NaCr3Se3", "space_group": "P6_3/m", "property": "orbital make-up of the electronic states", "method": {"name": "r²SCAN, with Löwdin's projections of the states", "program": "our DFT code", "known_error": "In our tests on 61 crystals, our DFT code and VASP agreed within 0.05 eV on a centre and 1 point on a share nine times in ten, but another choice of orbitals often changes a share by 10 to 60% of itself, and typically moves a centre by 0.1 eV, or by 0.3 for an early metal's d and 0.7 for a metal's p."}, "notes": ["Our DFT code projects the states on free atoms' orbitals, made orthogonal by Löwdin's method, and our own script averages over energy, so counts and shares are approximate.", "A shell's centre is the mean energy of the middle 80% of its filled states, over all its element's atoms, and its marks are the means around their 10% and 90% points. Its count includes its share of the bonds, so a formally empty shell has one too.", "Energies are from the valence-band top, and states are counted down to −17 eV. A shell may have gaps between its marks, so its centre is a mean and needn't be a level. Weight in a distant band can pull a mark far out, and the centre too.", "The shares of the highest filled and the lowest empty state are means over any states that are degenerate with them. Those within 0.3 eV can differ, since a flatter band nearby can outweigh that state.", "The rest of the states lies in shells that aren't named, such as most elements' outer s, or in no orbital, as between the atoms. Most metals' empty p shells aren't projected on, so their neighbours' counts and shares take in part of that weight.", "These states are calculated without spin–orbit coupling, which would split Se 4p.", "The remaining notes are on the crystal's structure and ground state.", "r²SCAN can choose the wrong magnetic order, or give one to a crystal that really has none.", "r²SCAN puts the magnetic metals Cr, Fe and Co too low in energy beside many of their compounds, so this crystal's energy above the hull may be too high."], "caution": "The crystal's structure or ground state is in some doubt; see the notes after the results.", "values": {"filled_shells": {"Cr 3d": {"electrons_per_atom": 4.9, "centre_eV": -1.68, "lower_mark_eV": -4.1, "upper_mark_eV": -0.4}, "Se 4p": {"electrons_per_atom": 4.8, "centre_eV": -3.23, "lower_mark_eV": -4.9, "upper_mark_eV": -1.0}}, "shares_within_0.3_eV_of_the_valence_band_top_percent": {"Cr 3d": 76, "Se 4p": 18, "the rest": 7}, "shares_within_0.3_eV_of_the_conduction_band_bottom_percent": {"Cr 3d": 64, "Se 4p": 25, "the rest": 11}, "shares_of_the_highest_filled_state_percent": {"Cr 3d": 74, "Se 4p": 21, "the rest": 5}, "shares_of_the_lowest_empty_state_percent": {"Cr 3d": 64, "Se 4p": 21, "the rest": 15}}, "structure": {"cell": {"a": 8.658, "c": 4.494}, "sites": [["Na", "2c", "1/3", "2/3", 0.25], ["Cr", "6h", 0.0496, 0.2194, 0.25], ["Se", "6h", 0.3716, 0.2888, 0.25]], "relaxed_in": "r²SCAN", "starting_structure": "a guess, made by putting other elements into another crystal's structure, and relaxing or resizing it with learned potentials"}, "ground_state": {"method": "r²SCAN", "program": "our DFT code", "energy_above_hull_meV_per_atom": 78, "magnetic_order": "antiferromagnetic"}, "notes_on_the_results": {"notes": ["The remaining notes are on the crystal's structure and ground state.", "Without a U, the gap in r²SCAN of a compound with moments on an open d shell can be several times too narrow."]}, "run_times": {"this_property": ["Our DFT code, r²SCAN single point with density of states (14 atoms, 112 k-points, 832-point k-mesh for the density of states, spin-polarised): 58 s on 16 vCPUs (AMD EPYC)."]}}